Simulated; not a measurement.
{"formula": "C14H14Cl2FeN3O3", "space_group": "P-1", "property": "relaxed structure and formation energy", "method": {"name": "r²SCAN+rVV10", "program": "dft", "known_error": "On molecular and organic crystals with hydrogen in our tests, none with a Hubbard U, it put 14 formation energies 0.1 eV per atom below their measured enthalpies, and made volumes 5% too small, on average. Its competing phases and elements may have used any of our builds. Put on one zero, their energies agreed within 0.13 meV per atom in nine of ten, but about one magnetic run in fifty ended in another state."}, "notes": ["The hull is built from a list of measured and predicted phases of these elements, in the same method. Most of those were relaxed by a learned potential and then loosely by DFT, which in a few left the potential's cell as it was.", "In our tests the cohesive energies of 22 transition metals missed by 0.4 eV per atom on average, and a compound carries its elements' errors in proportion.", "The formation energy leaves out zero-point energy, which matters with so much hydrogen.", "The cohesive energy is relative to free atoms, and not to free molecules.", "An organic compound can lie far above the hull and still keep, since its bonds change only over high barriers.", "The groups are judged by their atoms' distances, and leave out bonds to metals.", "A label such as N1 counts that element's sites, in the structure's order.", "Our list of phases has no other structure of this formula, so none was compared.", "Without a U, the gap in r²SCAN+rVV10 of a compound with moments on an open d shell can be several times too narrow.", "r²SCAN+rVV10 can choose the wrong magnetic order, or give one to a crystal that really has none."], "values": {"formation_energy_eV_per_atom": -0.295, "energy_above_hull_meV_per_atom": 222, "cohesive_energy_eV_per_atom": 4.92, "band_gap_eV": 1.63, "gap_is_direct": true, "least_direct_gap_eV": 1.63, "density_g_per_cm3": 1.75, "volume_Å3_per_atom": 10.24, "magnetic_order": "antiferromagnetic", "kind_of_order_is_decided_in_this_method": true, "net_moment_μB_per_formula_unit": 0.0, "covalent_groups_of_non_metals_per_formula_unit": {"C12H8N3O2": 1, "C2H6O": 1}, "dimensions_of_bonding": 0, "is_polar": false, "nearest_neighbours_Å": {"H–O": 0.98, "H–C": 1.08, "C–O": 1.22, "N–C": 1.33, "N–Fe": 2.09, "Fe–Cl": 2.26}, "neighbours": {"N1, N2 and N3": "2 C at 1.33 to 1.37 Å (119 to 123° apart) and 1 Fe at 2.09 to 2.13 Å", "H1, H2, H3, H4, H5, H6, H7, H8, H9, H10, H12, H13 and H14": "1 C at 1.08 to 1.09 Å", "H11": "1 O at 0.98 Å, facing 1 O at 1.75 Å (O–H···O 153°)", "Fe": "3 N (1 at 2.09, 1 at 2.12 and 1 at 2.13 Å), 1 O at 2.19 Å and 2 Cl at 2.26 and 2.30 Å [FeN₃OCl₂ octahedron, angles 77 to 103°]", "C1, C3, C4, C8, C12 and C13": "1 H at 1.08 Å and 2 C at 1.38 to 1.39 Å (C–C–C 118 to 119°)", "C2 and C7": "1 H at 1.08 Å, 1 N at 1.33 to 1.34 Å and 1 C at 1.39 Å (N–C–C 122°)", "C5 and C10": "1 N at 1.34 Å and 2 C at 1.38 to 1.50 Å", "C6 and C9": "1 O at 1.22 to 1.23 Å, 1 N at 1.36 to 1.37 Å and 1 C at 1.50 Å", "C11": "3 H at 1.09 Å and 1 C at 1.51 Å", "C14": "2 H at 1.09 Å (108° apart), 1 O at 1.44 Å and 1 C at 1.51 Å (O–C–C 113°)", "O1 and O2": "1 C at 1.22 to 1.23 Å", "O3": "1 H at 0.98 Å, 1 C at 1.44 Å and 1 Fe at 2.19 Å (C–O–Fe 133°)", "Cl1 and Cl2": "1 Fe at 2.26 to 2.30 Å"}, "lowest_mixture_of_other_formulas": [{"formula": "C", "share_of_atoms": 0.376}, {"formula": "NH4Cl", "space_group": "P-43m", "share_of_atoms": 0.324, "formation_energy_eV_per_atom": -0.706, "structure_is_from": "the Materials Project"}, {"formula": "NH3·H2O", "space_group": "Pbca", "share_of_atoms": 0.158, "formation_energy_eV_per_atom": -0.675}, {"formula": "Fe3O4", "space_group": "Fd-3m", "share_of_atoms": 0.063, "formation_energy_eV_per_atom": -1.677, "structure_is_from": "the Materials Project"}, {"formula": "H2O", "space_group": "R-3", "share_of_atoms": 0.041, "formation_energy_eV_per_atom": -1.067, "structure_is_from": "the Materials Project"}, {"formula": "(NH4)2CO3·H2O", "space_group": "Pnma", "share_of_atoms": 0.038, "formation_energy_eV_per_atom": -0.855, "structure_is_from": "OQMD"}], "energy_above_that_mixture_meV_per_atom": 222}, "structure": {"cell": {"a": 8.387, "b": 8.515, "c": 11.897, "alpha": 99.31, "beta": 99.34, "gamma": 111.35}, "sites": [["N", "2i", 0.1191, 0.0298, 0.3085], ["N", "2i", 0.2647, 0.8401, 0.4004], ["N", "2i", 0.265, 0.6206, 0.2194], ["H", "2i", 0.0042, 0.0804, 0.1596], ["H", "2i", 0.0406, 0.6696, 0.7301], ["H", "2i", 0.0565, 0.4098, 0.4905], ["H", "2i", 0.1963, 0.2391, 0.5889], ["H", "2i", 0.1835, 0.5195, 0.0401], ["H", "2i", 0.3034, 0.0747, 0.9244], ["H", "2i", 0.3519, 0.1579, 0.8013], ["H", "2i", 0.3309, 0.3153, 0.0425], ["H", "2i", 0.3369, 0.8493, 0.7895], ["H", "2i", 0.4749, 0.0621, 0.0912], ["H", "2i", 0.5094, 0.0161, 0.3212], ["H", "2i", 0.4813, 0.7737, 0.0666], ["H", "2i", 0.5089, 0.5076, 0.4172], ["H", "2i", 0.5048, 0.3143, 0.2367], ["Fe", "2i", 0.161, 0.8133, 0.2225], ["C", "2i", 0.0184, 0.2583, 0.3168], ["C", "2i", 0.0432, 0.1197, 0.2546], ["C", "2i", 0.0733, 0.3029, 0.4384], ["C", "2i", 0.1525, 0.2097, 0.4942], ["C", "2i", 0.1739, 0.0742, 0.4259], ["C", "2i", 0.2612, 0.9707, 0.4807], ["C", "2i", 0.2572, 0.5132, 0.1217], ["C", "2i", 0.3415, 0.4002, 0.1241], ["C", "2i", 0.3438, 0.7321, 0.4301], ["C", "2i", 0.3514, 0.6165, 0.3237], ["C", "2i", 0.4047, 0.1163, 0.8756], ["C", "2i", 0.4367, 0.3998, 0.2309], ["C", "2i", 0.4401, 0.5084, 0.3325], ["C", "2i", 0.4544, 0.9665, 0.8351], ["O", "2i", 0.3223, 0.0125, 0.5877], ["O", "2i", 0.4021, 0.7227, 0.5289], ["O", "2i", 0.432, 0.9987, 0.2446], ["Cl", "2i", 0.1175, 0.3847, 0.788], ["Cl", "2i", 0.1189, 0.8335, 0.034]], "relaxed_in": "r²SCAN+rVV10", "before_relaxation": {"source": "a measured one from the Crystallography Open Database", "space_group": "P-1", "cell": {"a": 8.561, "b": 8.6, "c": 12.024, "alpha": 99.74, "beta": 99.94, "gamma": 110.48}, "sites": [["N", "2i", 0.1237, 0.0311, 0.3057], ["N", "2i", 0.2669, 0.8437, 0.398], ["N", "2i", 0.2688, 0.6246, 0.2183], ["H", "2i", 0.018, 0.09, 0.178], ["H", "2i", 0.04, 0.686, 0.73], ["H", "2i", 0.05, 0.389, 0.479], ["H", "2i", 0.185, 0.233, 0.575], ["H", "2i", 0.204, 0.525, 0.054], ["H", "2i", 0.309, 0.076, 0.926], ["H", "2i", 0.339, 0.139, 0.797], ["H", "2i", 0.341, 0.334, 0.052], ["H", "2i", 0.365, 0.861, 0.799], ["H", "2i", 0.479, 0.052, 0.099], ["H", "2i", 0.485, 0.019, 0.298], ["H", "2i", 0.486, 0.768, 0.064], ["H", "2i", 0.493, 0.51, 0.402], ["H", "2i", 0.496, 0.328, 0.231], ["Fe", "2i", 0.1651, 0.8153, 0.2225], ["C", "2i", 0.0196, 0.2554, 0.3131], ["C", "2i", 0.0478, 0.1206, 0.2515], ["C", "2i", 0.0696, 0.2984, 0.4332], ["C", "2i", 0.1484, 0.2079, 0.4902], ["C", "2i", 0.173, 0.0747, 0.4228], ["C", "2i", 0.2603, 0.9718, 0.4789], ["C", "2i", 0.2623, 0.5165, 0.1212], ["C", "2i", 0.3453, 0.4042, 0.1254], ["C", "2i", 0.3471, 0.7374, 0.4287], ["C", "2i", 0.3532, 0.6199, 0.3221], ["C", "2i", 0.4026, 0.1118, 0.8728], ["C", "2i", 0.4365, 0.4046, 0.2306], ["C", "2i", 0.4402, 0.5123, 0.3312], ["C", "2i", 0.4574, 0.9717, 0.8347], ["O", "2i", 0.3157, 0.0107, 0.5848], ["O", "2i", 0.4072, 0.7308, 0.5261], ["O", "2i", 0.4309, 0.9966, 0.2429], ["Cl", "2i", 0.1055, 0.3759, 0.7869], ["Cl", "2i", 0.119, 0.8312, 0.035]]}}, "measured": ["Measured at 193 K: a = 8.561 Å, b = 8.600 Å, c = 12.024 Å, α = 99.74°, β = 99.94° and γ = 110.48° (Kajiwara and Ito, Acta Crystallographica C, 2000; COD 2010547). The relaxed volume is 4.2% smaller. In the measured cell, the relaxed fractional coordinates put every atom but H within 0.11 Å of its measured place, and every H within 0.33 Å. A measured place of H is often rough, above all where it was found with X-rays, which hardly see H and put it too near the atom that it is bonded to."], "notes_on_the_results": {"notes": ["DFT reaches this structure both by itself and after a learned potential has taken the relaxation's first steps. No distortion of lower symmetry was looked for, except any that an order of spins or orbitals brings, so the crystal may be unstable against one.", "The lowest orders that were compared lie within 1 meV per magnetic atom of each other, so in this method the crystal would order only below about 10 K, if at all, unless other pairs of spins couple more strongly.", "The strongest bonds, judged by their lengths, form separate FeC₁₄O₃N₃H₁₄Cl₂ groups, and the shortest contact between those is H–O at 1.75 Å. Between atoms other than H it is O–O at 2.67 Å.", "The formation energy is relative to N₂ molecules, H₂ molecules, ferromagnetic bcc Fe, graphite, O₂ molecules and Cl₂ molecules.", "The band gap is direct, at the zone-boundary point k = (0.5, −0.5, 0). Here k is in the reciprocal axes of the conventional cell."]}, "run_times": {"relaxation_and_ground_state": ["The learned potential PET-OMat, first guess at the structure, which DFT may not use (74 atoms): 39 s on 4 vCPUs (AMD EPYC).", "r²SCAN+rVV10 single point, 25 runs: from 13 s (74 atoms, 12 k-points, light settings) to 50 s (148 atoms, 6 k-points, spin-polarised, light settings) on 16 vCPUs, summing to 13 min.", "r²SCAN+rVV10 relaxation, 8 runs (74 atoms): from 46 s (60 k-points, 2 steps) to 6.7 min (36 k-points, spin-polarised, 14 steps) on 16 vCPUs (Intel Xeon), summing to 18 min.", "r²SCAN+rVV10 single point with band energies, 2 runs (74 atoms, 60 k-points, spin-polarised): 3.3 min (bands at 95 k-points) and 4.9 min (bands at 24 k-points) on 16 vCPUs.", "Together these used 11 vCPU-hours."]}}